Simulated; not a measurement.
{"subject": "Diffusion of one Ni adatom on Ir(100)", "series": ["Adatoms on Ir(100), in which the adatom changes", "Ni adatoms on metals' fcc (100) faces, in which the substrate's metal changes"], "substrate": "The cell has Ir₈₀ and one adatom, in 10.84 × 10.84 Å at 90°, and is 23.2 Å high. It was cut from the fcc crystal (a = 3.834 Å in r²SCAN+rVV10), with close-packed rows along x, and its lowest 32 atoms are held. The clean slab was relaxed in each semilocal method, also from one random shake, which found nothing lower by over 0.02 eV. No other reconstruction was tried, whatever the real face does.", "method": {"r²SCAN+rVV10": "Plane-wave PAW in the DFT code, with a cutoff of 570 eV (the middle of a smooth one), 3 × 3 k-points centred on Γ, Gaussian smearing of 0.15 eV extrapolated to zero, and a dipole correction. Spin is collinear, with a free moment. Each site and saddle is converged to 0.03 eV/Å on DFT's own forces, and each saddle's DFT curvature along its path is negative or nearly zero, unless a doubt says otherwise. Forces had an SCF tolerance of 1e-6 eV an atom, which is looser than the default. Each energy had the default, and the program's search for lower electronic states.", "PBEsol": "Converged in the same way at its own lattice constant (-0.1%), with a cutoff of 420 eV. It had a search of its own, from r²SCAN+rVV10's paths.", "RPBE": "Converged in the same way at its own lattice constant (+1.4%), with a cutoff of 420 eV. It had a search of its own, from r²SCAN+rVV10's paths.", "search": "The learned potential PET-OMat-S v1.0.0 and then PET-OMAD-S v1.0.0, corrected to this case's 24 r²SCAN+rVV10 points, proposed the structures. From 5 unlike places it found 1 site and traced 1 path between sites, and 2 exchanges with one surface atom, of which DFT followed the lowest if it came within about 0.6 eV of the hops. Every energy here is DFT's, but which sites a saddle joins, and the stability of each point in other directions, rest on that corrected potential.", "left_out": "The energies have no zero-point or thermal part, and no spin–orbit coupling. The cell is neutral, and the surface has no defects but those named."}, "known_errors": ["Against 87 measured barriers on flat faces, mostly of metals, r²SCAN+rVV10's median error is 26% (0.08 eV), more often too high than too low, which misses our mark of 20%. Between cases that share an adatom or a substrate and differ by over 0.1 eV, it has the right order in 169 of 186 pairs, with a mean error of 47% of the mean difference. The measurements have errors too, and those of different laboratories sometimes differ severalfold. On the 67 that all three have, the median errors are 25% in r²SCAN+rVV10, 26% in PBEsol and 19% in RPBE.", "Against 26 measured adsorption energies of metal atoms, nearly all on metals, r²SCAN+rVV10's median error is 26% (0.53 eV; always guessing the measured median gives 15%), and it binds too strongly in 21. That misses our mark of 10%.", "A harder search from other starts, begun on another potential, was made for 24 random cases of this sort. It changed none of 31 barriers by over 0.03 eV, and 2 more had a value in only one of the searches. Rearranged structures are only met by chance, and it met one over 0.1 eV below the usual search's lowest in 1 of those cases. In one its lowest site was 1.6 eV (20%) higher.", "In 15 random cases on flat metals, two more layers with a finer k-mesh and more vacuum changed barriers by a mean of 0.01 eV (2% of their mean size) and at most 0.03 eV, and adsorption energies by a mean of 0.04 eV (1% or less of their mean size) and at most 0.14 eV. In 1 case the larger cell gave no barrier. In one more the two cells' lowest sites were unlike structures, 2.8 eV apart.", "In 11 random cases on flat metals, a wider cell changed barriers by a mean of 0.01 eV (3% of their mean size) and at most 0.07 eV, and adsorption energies by a mean of 0.04 eV (1% of their mean size) and at most 0.11 eV. In one more the two cells' lowest sites were unlike structures, 1.1 eV apart."], "meanings": "An adsorption energy is from the clean slab and the free atom, and is negative where the atom binds. A barrier for hopping is the highest saddle on the lowest route that was found from the adatom's lowest site to a copy of it, less that site's energy. A structure counts as rearranged, and not as a site, if an atom of the slab has left its place, or if the adatom lies over 2 Å below where it would touch the slab from above (by covalent radii). In an exchange the adatom takes a surface atom's place, and that atom becomes the adatom. Its barrier also counts from the lowest site.", "energies_eV": {"barrier for hopping, in the easiest direction": {"r²SCAN+rVV10": 0.931, "PBEsol": 0.916, "RPBE": 0.781}, "barrier for exchange with a surface atom": {"r²SCAN+rVV10": 1.35, "PBEsol": 1.492, "RPBE": 1.199}, "adsorption energy": {"r²SCAN+rVV10": -4.918, "PBEsol": -5.447, "RPBE": -4.236}}, "agreement_between_methods": ["The barrier for hopping spans 0.150 eV among these 3 methods, or 17% of their mean size.", "The adsorption energy spans 1.211 eV among these 3 methods, or 25% of their mean size.", "Of the easiest hop and exchange, the easiest hop is lower in r²SCAN+rVV10, PBEsol and RPBE.", "They agree on the sign of each energy that more than one of them gives."], "rates_per_second": {"about": "At 25, 100, 250 and 400 °C, for crossing one copy of that saddle from the site that its barrier counts from, by transition-state theory with no tunnelling or recrossing. Every method takes r²SCAN+rVV10's prefactors, which treat the adatom alone, on a held slab, as a quantum harmonic oscillator. The prefactors haven't been checked against measurements, and an error of 0.1 eV in a barrier changes a rate 49-fold at 25 °C and 5.6-fold at 400 °C.", "hopping, in the easiest direction": {"prefactor": "3.8e12, 3.8e12, 3.8e12, 3.8e12 (from vibrations of 4.3, 4.3 and 6.2 THz at the site, and 4.5 and 6.7 THz across the saddle)", "r²SCAN+rVV10": "7.0e-4, 1.0e0, 4.1e3, 4.1e5", "PBEsol": "1.3e-3, 1.6e0, 5.7e3, 5.3e5", "RPBE": "2.4e-1, 1.1e2, 1.1e5, 5.4e6", "fastest_over_slowest": "3.4e2, 1.1e2, 28, 13"}, "exchange with a surface atom": {"prefactor": "3.8e12, 3.8e12, 3.8e12, 3.8e12 (assumed to be that for hopping in the easiest direction, so these rates may be tenfold off or more)", "r²SCAN+rVV10": "5.8e-11, 2.2e-6, 3.7e-1, 3.0e2", "PBEsol": "2.3e-13, 2.7e-8, 1.6e-2, 2.6e1", "RPBE": "2.1e-8, 2.4e-4, 1.1e1, 4.0e3", "fastest_over_slowest": "9.0e4, 9.1e3, 6.6e2, 1.6e2"}}, "routes_in_r²SCAN+rVV10": {"barrier for hopping, in the easiest direction": "Routes of this height span the whole plane. On the corrected potential one of them has 1 move, of 2.7 Å, and advances by (0.0, -2.7) Å.", "barrier for exchange with a surface atom": "On the corrected potential the Ir atom that is pushed out ends 3.8 Å from where the adatom was."}, "sites_and_saddles_in_r²SCAN+rVV10": {"lowest site": {"place": "a fourfold hollow", "nearest_neighbours_A": "4 Ir at 2.48", "height_over_the_clean_slab's_outermost_atom_A": 1.59, "most_displaced_atom_of_the_slab": "Ir, by 0.03 Å", "adatom's_Bader_charge_e": 0.32, "adatom's_Hirshfeld_moment_muB": 1.05, "cell's_moment_muB": 1.22, "change_in_the_work_function_eV": -0.33, "atoms_around_the_adatom_A": "Ni 0.00 0.00 0.00; Ir -1.37 -1.36 -1.56; Ir 1.37 -1.36 -1.56; Ir -1.36 1.37 -1.56; Ir 1.37 1.37 -1.56; Ir 0.00 0.00 -3.39"}, "saddle of the hop": {"energy_over_the_lowest_site_eV": 0.931, "place": "a bridge", "nearest_neighbours_A": "2 Ir at 2.32", "height_over_the_clean_slab's_outermost_atom_A": 1.84, "most_displaced_atom_of_the_slab": "Ir, by 0.09 Å", "adatom's_Bader_charge_e": 0.32, "adatom's_Hirshfeld_moment_muB": 1.02, "cell's_moment_muB": 1.18, "change_in_the_work_function_eV": -0.48, "adatom's_rough_share_of_the_motion_along_the_path": 0.98, "atoms_around_the_adatom_A": "Ni 0.00 0.00 0.00; Ir -1.44 0.00 -1.82; Ir 1.44 0.00 -1.82; Ir -1.36 2.72 -1.83; Ir -1.36 -2.72 -1.83; Ir 1.37 2.72 -1.83; Ir 1.37 -2.72 -1.83; Ir 0.00 -1.35 -3.62; Ir 0.00 1.35 -3.62"}, "saddle of the exchange": {"energy_over_the_lowest_site_eV": 1.35, "nearest_neighbours_A": "1 Ir at 2.33, 2 Ir at 2.37, 1 Ir at 2.75", "height_over_the_clean_slab's_outermost_atom_A": 1.31, "most_displaced_atom_of_the_slab": "Ir, by 1.44 Å, with its neighbours 1 Ni at 2.33, 2 Ir at 2.41 Å", "adatom's_Bader_charge_e": 0.23, "adatom's_Hirshfeld_moment_muB": 0.68, "cell's_moment_muB": 1.42, "change_in_the_work_function_eV": -0.11, "adatom's_rough_share_of_the_motion_along_the_path": 0.14, "atoms_around_the_adatom_A": "Ni 0.00 0.00 0.00; Ir -1.64 -1.64 -0.22; Ir 1.72 -0.98 -1.31; Ir -0.98 1.72 -1.31; Ir 1.72 1.72 -1.30; Ir 0.37 0.37 -3.13; Ir -2.33 0.38 -3.11; Ir 0.38 -2.33 -3.11; Ir -0.97 -3.69 -1.29; Ir -3.69 -0.97 -1.29"}, "end of the exchange": {"nearest_neighbours_A": "1 Ir at 2.50, 1 Ir at 2.56, 2 Ir at 2.62, 2 Ir at 2.68, 1 Ir at 2.69, 2 Ir at 2.76", "height_over_the_clean_slab's_outermost_atom_A": -0.01, "most_displaced_atom_of_the_slab": "Ir, by 2.44 Å, with its neighbours 2 Ir at 2.46, 1 Ni at 2.50, 1 Ir at 2.55 Å", "place": "in the place of the atom that it pushed out", "adatom's_Bader_charge_e": 0.33, "adatom's_Hirshfeld_moment_muB": 0.63, "cell's_moment_muB": 2.26, "change_in_the_work_function_eV": -0.34, "atoms_around_the_adatom_A": "Ni 0.00 0.00 0.00; Ir -1.36 -1.36 1.60; Ir 1.29 1.29 -1.79; Ir -1.40 1.30 -1.79; Ir 1.30 -1.40 -1.79; Ir -0.04 2.68 -0.01; Ir 2.68 -0.04 -0.01; Ir -1.41 -1.41 -1.81; Ir -2.76 -0.03 0.07; Ir -0.03 -2.76 0.07; Ir -0.05 -0.05 -3.73; Ir 2.65 2.65 0.00; Ir -2.77 2.66 0.00; Ir 2.66 -2.77 0.00; Ir -2.80 -2.80 0.06"}}, "in_the_other_searches": {"PBEsol": {"lowest site": {"place": "a fourfold hollow", "nearest_neighbours_A": "4 Ir at 2.46", "size_of_the_adatom's_moment_muB": 0.0}, "saddle of the easiest hop": {"place": "a bridge", "nearest_neighbours_A": "2 Ir at 2.30", "size_of_the_adatom's_moment_muB": 0.0}}, "RPBE": {"lowest site": {"place": "a fourfold hollow", "nearest_neighbours_A": "1 Ir at 2.51, 3 Ir at 2.52", "size_of_the_adatom's_moment_muB": 0.46}, "saddle of the easiest hop": {"place": "a bridge", "nearest_neighbours_A": "2 Ir at 2.35", "size_of_the_adatom's_moment_muB": 0.45}}}, "clean_surface": {"work_function_eV": {"r²SCAN+rVV10": 5.73, "PBEsol": 5.68, "RPBE": 5.4}, "top_layer's_d_band_centre_from_the_Fermi_level_eV": {"r²SCAN+rVV10": {"Ir": -2.19}}}, "free_atom": {"moment_muB": {"r²SCAN+rVV10": 2.0, "PBEsol": 2.0, "RPBE": 2.0}}, "notes_on_the_results": {"doubts": ["The methods give the adatom unlike spins at its lowest site, with 1.0 μB in r²SCAN+rVV10, 0.0 μB in PBEsol and 0.5 μB in RPBE."]}, "run_times": ["r²SCAN+rVV10 relaxation of a bulk metal in the DFT code (1 atoms): 12 s on 8 vCPUs (AMD EPYC).", "r²SCAN+rVV10 relaxation of a clean slab (80 atoms): 676 s on 16 vCPUs (AMD EPYC).", "search for sites and paths on the learned potential PET-OMat-S v1.0.0 (81 atoms): 66 s on 8 vCPUs (Intel Xeon).", "r²SCAN+rVV10 single points that steer the search in the DFT code, 4 runs (81 atoms): 315 to 1,172 s each on 16 vCPUs (AMD EPYC, AMD EPYC 9755, Intel Xeon).", "search for sites and paths on the learned potential PET-OMAD-S v1.0.0, corrected to the DFT points so far, 11 runs (81 atoms): 87 to 289 s each on 8 vCPUs (AMD EPYC, Intel Xeon).", "r²SCAN+rVV10 points that settle a minimum, and its search for lower states, in the DFT code, 2 runs (81 atoms): 3,711 to 11,308 s each on 16 vCPUs (Intel Xeon).", "r²SCAN+rVV10 points that settle a saddle, and its search for lower states, in the DFT code, 3 runs (81 atoms): 1,394 to 3,729 s each on 16 vCPUs (AMD EPYC).", "r²SCAN+rVV10 single point of a clean slab, with the search for lower states, in the DFT code (80 atoms): 773 s on 16 vCPUs (AMD EPYC).", "r²SCAN+rVV10 states of a free atom in the DFT code (1 atoms): 123 s on 8 vCPUs (AMD EPYC).", "r²SCAN+rVV10 single points for the adatom's vibrations in the DFT code, 2 runs (81 atoms): 879 to 6,546 s each on 16 vCPUs (AMD EPYC, Intel Xeon).", "PBEsol relaxation of a bulk metal in the DFT code (1 atoms): 8 s on 8 vCPUs (AMD EPYC).", "PBEsol relaxation of a clean slab, 2 runs (80 atoms): 42 to 250 s each on 16 vCPUs (AMD EPYC).", "PBEsol single point of a clean slab, with the search for lower states, in the DFT code (80 atoms): 277 s on 16 vCPUs (AMD EPYC).", "PBEsol states of a free atom in the DFT code (1 atoms): 58 s on 8 vCPUs (AMD EPYC).", "PBEsol points that settle a minimum, and its search for lower states, in the DFT code (81 atoms): 658 s on 16 vCPUs (Intel Xeon).", "PBEsol points that settle a saddle, and its search for lower states, in the DFT code, 2 runs (81 atoms): 779 to 1,496 s each on 16 vCPUs (Intel Xeon).", "PBEsol points that settle a saddle, and its search for lower states, in the DFT code (81 atoms): 65 s on one H100.", "PBEsol single points that steer the search in the DFT code (81 atoms): 18 s on one H100.", "PBEsol points that settle a minimum, and its search for lower states, in the DFT code (81 atoms): 40 s on one H100.", "RPBE relaxation of a bulk metal in the DFT code (1 atoms): 9 s on 8 vCPUs (AMD EPYC).", "RPBE relaxation of a clean slab, 2 runs (80 atoms): 30 to 284 s each on 16 vCPUs (AMD EPYC).", "RPBE single point of a clean slab, with the search for lower states, in the DFT code (80 atoms): 300 s on 16 vCPUs (AMD EPYC).", "RPBE states of a free atom in the DFT code (1 atoms): 18 s on 8 vCPUs (AMD EPYC).", "RPBE points that settle a minimum, and its search for lower states, in the DFT code (81 atoms): 1,791 s on 16 vCPUs (Intel Xeon).", "RPBE points that settle a saddle, and its search for lower states, in the DFT code, 2 runs (81 atoms): 478 to 729 s each on 16 vCPUs (Intel Xeon).", "RPBE points that settle a saddle, and its search for lower states, in the DFT code (81 atoms): 45 s on one H100.", "RPBE single points that steer the search in the DFT code (81 atoms): 16 s on one H100.", "RPBE points that settle a minimum, and its search for lower states, in the DFT code (81 atoms): 42 s on one H100."]}